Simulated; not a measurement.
{"formula": "Mn2Ni3Rh3", "space_group": "Pmmm", "property": "magnetic moments under pressure", "method": {"name": "r²SCAN, from cells of slightly less and more volume with the shape and atoms relaxed, at 0 K", "program": "dft", "known_error": "In our tests of r²SCAN on three strongly magnetic metals, the net moment's fall with pressure was within 12% of the measured one in two of them, but three times too small in YFe₂, and in 29 crystals whose d ln m/d ln V was 1 or more, another meta-GGA found no magnetic order in half, and typically differed by a factor of two in the rest."}, "notes": ["The remaining notes are on the crystal's structure and ground state.", "r²SCAN can give a metal moments that are too large, or that the real one lacks, and can choose the wrong order."], "values": {"log_moment_slope_with_log_volume": 0.83, "hydrostatic_bulk_modulus_GPa": 195}, "structure": {"cell": {"a": 3.723, "b": 3.729, "c": 7.242}, "sites": [["Mn", "2q", 0, 0, 0.2432], ["Ni", "1e", 0, 0.5, 0], ["Ni", "2t", 0.5, 0.5, 0.2466], ["Rh", "1b", 0.5, 0, 0], ["Rh", "1d", 0.5, 0, 0.5], ["Rh", "1g", 0, 0.5, 0.5]], "relaxed_in": "r²SCAN", "starting_structure": "a calculated one from the Alexandria database"}, "ground_state": {"method": "r²SCAN", "program": "dft", "energy_above_hull_meV_per_atom": 37, "magnetic_order": "antiferromagnetic"}, "notes_on_the_results": {"notes": ["With 2% less and more volume (steps of 0.02 in ln V), and the shape and atoms relaxed, in the same magnetic order, the pressure changes by +4.09 and −3.70 GPa, which is a bulk modulus of 195 GPa. Each 1% of volume changes a by 0.33%, b by 0.31% and c by 0.36%.", "The integral of the spin density's size, which is 1.39 μB per atom, changes by −1.69% when squeezed and by +1.64% when stretched, so d ln m/d ln V is 0.83."]}, "run_times": {"this_property": ["r²SCAN relaxation in a fixed cell, 6 runs (16 atoms, 462 k-points, spin-polarised): from 22 s (2 steps) to 56 s (3 steps) on 16 vCPUs, summing to 4.0 min."]}}